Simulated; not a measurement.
{"material": "amorphous SiO₂/largely crystalline HfO₂ with an oxide layer of 50% Ga and 50% In", "family": "dipole layers between amorphous silica and largely crystalline hafnia", "design": {"dopant": "Ga", "codopant": "In", "share": 50}, "added_cations_1e14_per_cm2": {"Ga": 3.63, "In": 3.63}, "method": "Learned potentials made this structure. NEP89 quenched the two films, and PET-MAD relaxed them, and then, with every mass set to 25 u, melted the middle of the stack at 5000 K, held it at 3200 K for 4.5 ps, cooled it to 1400 K in 9 ps and then to 100 K, and relaxed it. r²SCAN at 500 eV (PAW, Γ point, dipole correction) then relaxed it for up to 12 steps, towards 0.12 eV/Å. Atoms tagged 0 stayed where the potentials put them, and those tagged 2 moved as one body. The undoped stacks' and crystalline oxides' values were calculated beforehand in the DFT code, with the same PAW files. A threshold shift is the vacuum step of a blank, which is the same stack with a layer of HfO₂, less this stack's.", "check_against_measurements": "This method missed its check: for six elements, differences between mean shifts were 0.32 V off, where 0.25 was allowed and predicting no change gives 0.44. That supports a large change's direction, and not its size. The other quantities are unchecked. No measured shift was compared for Ga. No measured shift was compared for In.", "limits": "There is no silicon channel, gate metal or fixed charge, and the layer was put at the interface by hand. The potentials have no explicit long-range electrostatics. PET-MAD's energies favour large dipoles more than r²SCAN's do, so it probably exaggerates differences between layers. The slab's free faces can set its gap. The melt's height is fixed by an assumed volume for each oxide, which the added thickness mostly repeats.", "note": "This is one small glass. Its step scatters from glass to glass by 0.6 to 1.2 V, depending on the layer, so only the mean of many is a prediction. A state's shares are as the DFT code divides it among the atoms, and another division would give other shares.", "zero_of_the_shifts": "The blank only adds HfO₂ to HfO₂, which should shift nothing, yet its vacuum step lies 0.26 ± 0.05 V from that of the stack with no layer, for an unknown cause. So the zero of these shifts is unsure by about that much, and those from the blank were mostly more negative than the measured ones. This layer's mean shift is negative from the blank and positive from the stack with no layer, so the calculation doesn't show which way it moves a threshold.", "threshold_shift_of_all_cells_V": {"mean": -0.091, "standard_error": 0.069, "cells": 128, "mean_from_the_stack_with_no_layer": 0.173}, "r2SCAN": {"vacuum_step_hafnia_less_silica_eV": -0.607, "slab_gap_eV": 2.354, "highest_filled_state_shares": {"O": 0.93, "Si": 0.0, "Hf": 0.04, "In": 0.0, "Ga": 0.03}, "lowest_empty_state_shares": {"O": 0.53, "Si": 0.03, "Hf": 0.02, "In": 0.37, "Ga": 0.04}, "threshold_shift_V": -0.917, "largest_force_left_eV_per_angstrom": 0.116, "dopants": {"Ga": {"effective_coordination_number": 4.07, "oxygen_bond_angstrom": 1.85, "share_of_its_oxygens_on_Si": 0.41, "share_of_its_oxygens_on_Hf": 0.53}, "In": {"effective_coordination_number": 4.19, "oxygen_bond_angstrom": 2.11, "share_of_its_oxygens_on_Si": 0.42, "share_of_its_oxygens_on_Hf": 0.33}}, "Si_O_Si_bridges": 41, "oxygens_on_one_Si": 14, "O_O_bonds": 0}, "structure_from_the_learned_potentials": {"cell_angstrom": [10.5, 10.5, 29.0], "elements": "O Si Si O O O Si O O O O Si O Si Si O Si Si O O O Si Si O O O O O O O O O Si O O O Si Si O O O Si O O O O Si O Si O Si O O O O Si O O Si Si O O Si Si O O Si O Si O O O Hf O O Hf O O Hf O O O Hf Hf Hf O O Hf O O Hf O O Hf O O O Hf O O O O O O Hf Hf O O O O O O O O O O O Hf Hf O O O O O O Hf Hf O O Hf O O Hf Hf Hf O O O O Hf O Hf Hf Hf O O In Ga O Ga O O O In O Ga O O O O Ga O In In", "tags": "11011110011110101111101110110111100101000000001100000110011111001001000012212211222112212211122211111112211121121222122111212212221122222111122111111111111111111111", "positions_angstrom": [[1.636, 2.337, 9.159], [1.764, 8.062, 9.462], [0.545, 3.571, 8.895], [2.849, 3.545, 10.948], [0.333, 4.397, 10.249], [0.234, 6.337, 20.065], [7.09, 3.716, 11.526], [4.433, 6.752, 5.308], [5.133, 9.379, 5.804], [8.717, 9.267, 10.483], [4.846, 5.479, 9.573], [9.402, 7.802, 10.777], [0.618, 2.842, 12.238], [8.955, 9.348, 6.945], [2.76, 9.341, 14.07], [5.259, 4.156, 5.364], [9.698, 2.031, 11.92], [8.752, 0.631, 16.813], [9.477, 0.931, 13.021], [4.494, 2.0, 9.534], [7.833, 6.941, 14.612], [8.358, 6.497, 8.198], [3.586, 10.005, 11.193], [6.474, 5.072, 12.185], [5.92, 2.651, 11.984], [4.256, 7.725, 7.746], [8.798, 6.675, 9.747], [9.217, 7.272, 12.288], [6.817, 6.023, 8.122], [8.54, 3.188, 11.953], [6.163, 0.228, 14.698], [1.707, 0.142, 14.231], [5.623, 0.747, 9.467], [9.848, 2.943, 7.921], [9.446, 10.3, 8.159], [8.364, 9.721, 17.518], [4.066, 5.213, 5.742], [2.957, 2.123, 10.07], [5.896, 3.523, 7.774], [5.955, 1.586, 5.849], [10.474, 4.151, 5.632], [6.244, 3.152, 6.229], [1.408, 8.662, 7.982], [2.59, 8.597, 5.741], [10.284, 9.016, 6.019], [8.441, 7.936, 7.519], [9.286, 7.345, 13.958], [9.678, 1.308, 10.432], [6.064, 0.06, 6.463], [7.864, 3.404, 6.042], [1.165, 8.214, 6.449], [2.559, 4.74, 5.295], [1.379, 4.453, 7.798], [7.253, 0.857, 9.628], [2.716, 0.873, 11.043], [1.242, 4.994, 6.246], [0.971, 6.608, 6.278], [2.48, 6.599, 9.296], [1.327, 4.113, 11.521], [8.776, 0.18, 9.651], [5.084, 10.224, 10.6], [7.068, 4.013, 9.934], [9.262, 3.897, 6.706], [3.867, 6.323, 8.535], [2.857, 8.927, 10.255], [5.434, 0.229, 7.962], [4.122, 8.143, 6.147], [0.471, 7.94, 10.394], [6.134, 4.733, 8.836], [9.126, 5.378, 7.348], [7.634, 10.082, 6.306], [3.843, 5.244, 7.341], [3.821, 2.042, 18.277], [5.527, 7.694, 21.889], [5.526, 10.418, 21.695], [0.669, 2.247, 18.47], [9.027, 7.694, 21.887], [7.279, 5.208, 23.65], [0.435, 4.899, 15.87], [7.304, 6.461, 20.013], [9.029, 10.417, 21.696], [0.276, 2.767, 23.7], [9.027, 3.915, 23.277], [8.934, 5.117, 19.446], [7.083, 2.504, 18.548], [3.776, 5.208, 23.65], [9.025, 2.443, 21.887], [5.104, 10.298, 16.244], [3.776, 8.017, 23.702], [7.276, 2.766, 23.705], [8.981, 10.31, 19.632], [0.302, 0.973, 20.081], [5.278, 3.519, 18.41], [9.028, 9.164, 23.279], [0.277, 8.016, 23.702], [0.278, 10.459, 23.652], [9.99, 0.684, 15.86], [1.87, 5.169, 19.509], [2.027, 7.936, 13.847], [5.711, 8.984, 17.653], [9.065, 6.78, 18.027], [7.276, 1.142, 20.04], [10.404, 8.975, 19.569], [0.276, 5.209, 23.65], [2.027, 3.914, 23.277], [7.264, 7.772, 18.226], [4.034, 1.192, 20.06], [3.689, 9.293, 15.373], [7.277, 10.457, 23.652], [8.298, 4.013, 17.664], [3.943, 1.565, 16.24], [9.029, 5.168, 21.693], [4.309, 5.914, 13.571], [2.028, 10.417, 21.695], [5.528, 5.168, 21.694], [5.528, 2.443, 21.89], [9.208, 1.437, 18.228], [5.528, 3.915, 23.277], [7.276, 6.579, 22.176], [10.42, 6.372, 14.61], [2.125, 0.779, 18.2], [0.024, 3.83, 19.519], [2.027, 2.443, 21.887], [7.283, 9.05, 19.812], [3.777, 2.767, 23.703], [3.777, 1.328, 22.178], [5.621, 5.249, 19.477], [7.278, 8.016, 23.704], [2.026, 5.168, 21.694], [2.027, 9.164, 23.278], [7.556, 1.721, 16.46], [3.815, 9.072, 19.83], [0.276, 6.578, 22.176], [5.528, 9.165, 23.279], [0.276, 1.328, 22.177], [2.026, 7.695, 21.886], [3.777, 10.458, 23.653], [5.6, 0.949, 18.056], [7.306, 3.93, 19.939], [1.962, 9.734, 19.522], [3.728, 5.912, 19.902], [7.276, 1.329, 22.178], [3.776, 6.579, 22.176], [5.459, 10.067, 19.625], [9.527, 3.822, 15.02], [1.091, 2.891, 16.569], [5.698, 2.049, 14.046], [10.329, 10.43, 14.248], [1.841, 8.286, 18.186], [2.432, 6.188, 13.844], [3.767, 2.701, 13.61], [1.853, 5.39, 12.27], [3.682, 9.644, 12.744], [4.334, 4.269, 12.297], [6.042, 6.263, 17.852], [8.042, 3.494, 15.872], [2.131, 4.71, 14.924], [1.046, 5.678, 17.685], [2.454, 3.361, 18.932], [6.486, 3.825, 14.941], [0.274, 7.443, 18.419], [9.583, 8.842, 14.384], [6.309, 5.791, 14.149], [2.341, 2.272, 15.03]]}, "structure_after_r2SCAN": {"cell_angstrom": [10.5, 10.5, 29.0], "elements": "O Si Si O O O Si O O O O Si O Si Si O Si Si O O O Si Si O O O O O O O O O Si O O O Si Si O O O Si O O O O Si O Si O Si O O O O Si O O Si Si O O Si Si O O Si O Si O O O Hf O O Hf O O Hf O O O Hf Hf Hf O O Hf O O Hf O O Hf O O O Hf O O O O O O Hf Hf O O O O O O O O O O O Hf Hf O O O O O O Hf Hf O O Hf O O Hf Hf Hf O O O O Hf O Hf Hf Hf O O In Ga O Ga O O O In O Ga O O O O Ga O In In", "tags": "11011110011110101111101110110111100101000000001100000110011111001001000012212211222112212211122211111112211121121222122111212212221122222111122111111111111111111111", "positions_angstrom": [[1.638, 2.342, 9.152], [1.763, 8.072, 9.467], [0.545, 3.571, 8.895], [2.84, 3.562, 10.938], [0.328, 4.412, 10.234], [0.121, 6.409, 20.05], [7.074, 3.746, 11.538], [4.433, 6.752, 5.308], [5.133, 9.379, 5.804], [8.716, 9.274, 10.476], [4.843, 5.478, 9.565], [9.396, 7.808, 10.772], [0.608, 2.85, 12.214], [8.955, 9.348, 6.945], [2.711, 9.388, 14.057], [5.259, 4.156, 5.364], [9.676, 2.056, 11.916], [8.655, 0.688, 16.801], [9.447, 0.973, 13.028], [4.496, 2.01, 9.527], [7.796, 6.973, 14.61], [8.358, 6.497, 8.198], [3.578, 10.026, 11.195], [6.462, 5.108, 12.186], [5.906, 2.679, 11.991], [4.256, 7.725, 7.746], [8.8, 6.68, 9.741], [9.195, 7.284, 12.279], [6.817, 6.023, 8.122], [8.534, 3.219, 11.934], [6.088, 0.247, 14.694], [1.657, 0.184, 14.207], [5.622, 0.755, 9.468], [9.848, 2.943, 7.921], [9.446, 10.3, 8.159], [8.253, 9.78, 17.499], [4.066, 5.213, 5.742], [2.959, 2.141, 10.064], [5.896, 3.523, 7.774], [5.955, 1.586, 5.849], [10.474, 4.151, 5.632], [6.244, 3.152, 6.229], [1.408, 8.662, 7.982], [2.59, 8.597, 5.741], [10.284, 9.016, 6.019], [8.441, 7.936, 7.519], [9.24, 7.384, 13.948], [9.671, 1.317, 10.431], [6.064, 0.06, 6.463], [7.864, 3.404, 6.042], [1.165, 8.214, 6.449], [2.559, 4.74, 5.295], [1.379, 4.453, 7.798], [7.254, 0.852, 9.616], [2.713, 0.893, 11.033], [1.242, 4.994, 6.246], [0.971, 6.608, 6.278], [2.482, 6.61, 9.294], [1.317, 4.127, 11.509], [8.776, 0.185, 9.65], [5.078, 10.234, 10.598], [7.058, 4.021, 9.939], [9.262, 3.897, 6.706], [3.867, 6.323, 8.535], [2.848, 8.949, 10.256], [5.434, 0.229, 7.962], [4.122, 8.143, 6.147], [0.466, 7.948, 10.39], [6.134, 4.733, 8.836], [9.126, 5.378, 7.348], [7.634, 10.082, 6.306], [3.843, 5.244, 7.341], [3.711, 2.121, 18.27], [5.407, 7.759, 21.879], [5.405, 10.482, 21.686], [0.555, 2.319, 18.462], [8.906, 7.759, 21.878], [7.158, 5.273, 23.64], [0.38, 4.959, 15.867], [7.182, 6.526, 19.996], [8.909, 10.482, 21.686], [0.156, 2.832, 23.69], [8.906, 3.98, 23.267], [8.83, 5.186, 19.441], [6.968, 2.573, 18.546], [3.655, 5.273, 23.641], [8.904, 2.508, 21.878], [5.017, 10.364, 16.248], [3.655, 8.081, 23.693], [7.156, 2.831, 23.696], [8.862, 10.372, 19.629], [0.196, 1.042, 20.058], [5.164, 3.588, 18.408], [8.908, 9.229, 23.269], [0.157, 8.081, 23.692], [0.157, 10.524, 23.643], [9.912, 0.732, 15.865], [1.764, 5.236, 19.509], [1.989, 7.987, 13.782], [5.612, 9.044, 17.649], [8.956, 6.851, 18.018], [7.166, 1.214, 20.025], [10.282, 9.039, 19.576], [0.155, 5.274, 23.641], [1.907, 3.979, 23.267], [7.151, 7.829, 18.224], [3.92, 1.272, 20.046], [3.621, 9.333, 15.369], [7.156, 10.522, 23.643], [8.222, 4.07, 17.654], [3.858, 1.626, 16.224], [8.908, 5.233, 21.683], [4.262, 5.953, 13.562], [1.907, 10.482, 21.686], [5.407, 5.233, 21.684], [5.407, 2.508, 21.88], [9.105, 1.492, 18.208], [5.407, 3.98, 23.268], [7.156, 6.644, 22.167], [10.393, 6.44, 14.605], [2.016, 0.859, 18.181], [-0.088, 3.9, 19.511], [1.907, 2.507, 21.878], [7.172, 9.119, 19.808], [3.656, 2.832, 23.693], [3.656, 1.393, 22.169], [5.502, 5.312, 19.459], [7.157, 8.081, 23.694], [1.905, 5.233, 21.684], [1.907, 9.229, 23.268], [7.464, 1.789, 16.437], [3.684, 9.164, 19.808], [0.155, 6.643, 22.166], [5.407, 9.229, 23.269], [0.155, 1.393, 22.168], [1.906, 7.759, 21.876], [3.656, 10.523, 23.644], [5.49, 1.015, 18.048], [7.196, 3.996, 19.918], [1.832, 9.828, 19.511], [3.616, 5.976, 19.893], [7.155, 1.393, 22.169], [3.656, 6.644, 22.166], [5.342, 10.134, 19.626], [9.463, 3.895, 15.005], [1.019, 2.96, 16.547], [5.651, 2.077, 14.051], [10.284, 10.469, 14.267], [1.708, 8.395, 18.161], [2.379, 6.236, 13.842], [3.73, 2.74, 13.603], [1.83, 5.402, 12.265], [3.664, 9.691, 12.75], [4.306, 4.297, 12.307], [5.937, 6.315, 17.827], [7.984, 3.554, 15.869], [2.082, 4.764, 14.92], [0.951, 5.76, 17.676], [2.34, 3.433, 18.916], [6.431, 3.876, 14.913], [0.164, 7.516, 18.414], [9.506, 8.895, 14.341], [6.26, 5.846, 14.136], [2.28, 2.329, 15.011]]}, "run_times": ["melt and quench of 2 cells with the learned potential PET-MAD, 64 runs (164 atoms): 2,065 to 4,685 s each on 4 vCPUs (AMD EPYC, Intel Xeon).", "r²SCAN relaxation, 128 runs (164 atoms): 97 to 764 s each on 16 vCPUs (AMD EPYC, Intel Xeon).", "HSE06 single point, 4 runs (164 atoms): 404 to 773 s each on 16 vCPUs (AMD EPYC, Intel Xeon)."]}